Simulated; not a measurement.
{"formula": "FeCl2", "space_group": "R-3m", "property": "a calculation that gave no result", "of": "the electronic and static permittivities, Born charges and optical vibrations at Γ", "method": {"name": "the dielectric response, starting from the crystal as relaxed in r²SCANh", "program": "our DFT code", "in_general": "Perturbation theory gives the electronic permittivity and, except in most magnets, the Born charges. Where it can't take the ground state's functional, another stands in. Harmonic vibrations give the ions' part. Against measurements, r²SCAN's electronic permittivity was typically 5% off (HSE06's 2%), at worst 31% high or 66% low, and the top frequency 3%. Across 120 crystals, r²SCAN's static permittivity was typically 4% off below 20, and 21% above. Our DFT code gives the electrons' response and force constants. A repeat uses VASP. Our own scripts take slopes where runs give only forces or Berry phases, impose symmetry and sum rules, find the modes, and apply Gonze and Lee's formulas."}, "notes": ["Its times may leave out other runs that it had begun."], "structure": {"cell": {"a": 3.586, "c": 18.257}, "sites": [["Fe", "3a", 0, 0, 0], ["Cl", "6c", 0, 0, 0.2584]], "relaxed_in": "r²SCANh", "starting_structure": "a calculated one from the Materials Project"}, "notes_on_the_results": {"notes": ["The electrons, or their response, did not reach self-consistency."]}, "run_times": {"this_calculation": ["Our DFT code, r²SCAN+rVV10 single point (12 atoms, 36 k-points, spin-polarised): 23 s on 4 vCPUs (AMD EPYC).", "Our DFT code, r²SCAN+rVV10 single point (12 atoms, 192 k-points, spin-polarised): 38 s on 16 vCPUs (Intel Xeon).", "Our DFT code, r²SCAN+rVV10 relaxation, 2 runs (12 atoms, spin-polarised): 42 s (144 k-points, 2 steps) and 3.0 min (72 k-points, 12 steps) on 16 vCPUs.", "Our DFT code, r²SCAN+rVV10 single point with band energies, 2 runs (12 atoms, 144 k-points, spin-polarised): 26 s (bands at 5 k-points) and 48 s (bands at 171 k-points) on 16 vCPUs (Intel Xeon).", "Our DFT code, r²SCAN+rVV10 finite-difference Γ-point phonons with their ground state, with its SCF unconverged, 2 runs (12 atoms, 144 k-points, spin-polarised): 7.6 to 29 min each on 16 vCPUs.", "Together these used 11 vCPU-hours."]}}